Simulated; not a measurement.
{"formula": "Ti3Pd12Al", "space_group": "P4/mmm", "property": "electric field gradients and quadrupole couplings", "method": {"name": "r²SCAN", "program": "our DFT code", "known_error": "In our tests on 74 crystals, 83 quadrupole couplings of various elements lay typically 10% from the measured ones, and within 25% four times in five, though small ones can be far off."}, "notes": ["The gradients are for atoms at rest. Vzz is the tensor's principal value of largest size. A coupling is the size of eQVzz/h, for the isotope's tabulated quadrupole moment Q (Stone, IAEA, INDC(NDS)-0833, 2021). A site's number counts its element's sites in the structure's order."], "caution": "Some of these results are doubtful; see the notes after them.", "structure": {"cell": {"a": 3.89, "c": 15.539}, "sites": [["Ti", "1a", 0, 0, 0], ["Ti", "2g", 0, 0, 0.2547], ["Pd", "1c", 0.5, 0.5, 0], ["Pd", "1d", 0.5, 0.5, 0.5], ["Pd", "2h", 0.5, 0.5, 0.2495], ["Pd", "4i", 0, 0.5, 0.1246], ["Pd", "4i", 0, 0.5, 0.3743], ["Al", "1b", 0, 0, 0.5]], "relaxed_in": "r²SCAN", "starting_structure": "a calculated one from the Alexandria database"}, "values": {"sites": {"Ti1": {"Vzz_1e21_V_per_m2": -0.04, "asymmetry": 0.0, "isotope": "49Ti", "quadrupole_coupling_size_MHz": 0.253, "highest_NQR_line_MHz": 0.054}, "Ti2": {"Vzz_1e21_V_per_m2": 0.29, "asymmetry": 0.0, "isotope": "49Ti", "quadrupole_coupling_size_MHz": 1.76, "highest_NQR_line_MHz": 0.376}, "Pd1": {"Vzz_1e21_V_per_m2": -7.81, "asymmetry": 0.0, "isotope": "105Pd", "quadrupole_coupling_size_MHz": 125, "highest_NQR_line_MHz": 37.4}, "Pd2": {"Vzz_1e21_V_per_m2": -7.19, "asymmetry": 0.0, "isotope": "105Pd", "quadrupole_coupling_size_MHz": 115, "highest_NQR_line_MHz": 34.4}, "Pd3": {"Vzz_1e21_V_per_m2": -8.66, "asymmetry": 0.0, "isotope": "105Pd", "quadrupole_coupling_size_MHz": 138, "highest_NQR_line_MHz": 41.5}, "Pd4": {"Vzz_1e21_V_per_m2": -7.61, "asymmetry": 0.04, "isotope": "105Pd", "quadrupole_coupling_size_MHz": 122, "highest_NQR_line_MHz": 36.4}, "Pd5": {"Vzz_1e21_V_per_m2": -8.92, "asymmetry": 0.06, "isotope": "105Pd", "quadrupole_coupling_size_MHz": 142, "highest_NQR_line_MHz": 42.7}, "Al": {"Vzz_1e21_V_per_m2": 0.07, "asymmetry": 0.0, "Vzz_axis": "along c", "isotope": "27Al", "quadrupole_coupling_size_MHz": 0.258, "highest_NQR_line_MHz": 0.077}}}, "ground_state": {"method": "r²SCAN", "program": "our DFT code", "energy_above_hull_meV_per_atom": 0, "magnetic_order": "none"}, "notes_on_the_results": {"notes": ["At Al, a coarser mesh of k-points changes the gradient by 11%.", "By Löwdin's projections, Al's p orbital along the axis of Vzz holds 0.71 electrons, and the two across it 0.67 each on average. These counts move charge from anions to cations, so they compare only between sites with like neighbours, and to about 0.03 electron. In our tests an imbalance of under 0.2 electron followed the gradient poorly.", "The gradient at Pd1, Pd2, Pd3, Pd4 and Pd5 is what is left of large parts that cancel. In our repeats of gradients over 0.3 × 10²¹ V/m² that passed our other checks, our DFT code's and VASP's sizes differed by over a quarter at 3 of 36 sites of Pd and 12 of 55 of Pt.", "At Ti1, Ti2, Pd1, Pd2, Pd3, Pd4 and Pd5, a coarser mesh of k-points may change the gradient by up to a quarter, or by 0.04 × 10²¹ V/m² where it is small."]}, "run_times": {"this_property": ["Our DFT code, r²SCAN single point with electric field gradients (16 atoms, 768 k-points): 14 s on 16 vCPUs (AMD EPYC).", "Our DFT code, r²SCAN single point with electric field gradients (16 atoms, 392 k-points): 63 s on 4 vCPUs (Intel Xeon).", "Our DFT code, r²SCAN single point (16 atoms, 864 k-points): 28 s on 16 vCPUs (AMD EPYC).", "Together these used 15 vCPU-minutes."]}}